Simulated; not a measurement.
{"material": "amorphous Hf₄₂Al₂₂La₁₉Zr₁₇ oxide", "nominal_atomic_percent": {"Al": 7.87, "Hf": 15.03, "La": 6.8, "O": 64.22, "Zr": 6.08}, "how_its_cells_were_made": "The learned potential PET-MAD-S 1.6 cooled 6 melts of about 100 atoms (starting temperature 4100 to 4500 K) at 90 to 99 K/ps, with its pressure corrected to DFT's, to 45% of their starting temperature, and then to 300 K in a few ps. VASP, in r²SCAN+rVV10 without spin, then relaxed each glass's atoms and volume at 0 K. Springs kept the hot anions from pairing. So fast a quench leaves more disorder than a real glass has, and the composition may really crystallise or unmix.", "cell": "Number 2 of 6. One cell's values scatter about the glass's.", "atoms_in_the_cell": {"Al": 7, "Hf": 15, "La": 7, "O": 63, "Zr": 6}, "structure": {"method": "A learned potential's quench, last relaxed in r²SCAN+rVV10 by our DFT code.", "cubic_cell_side_angstrom": 10.763, "positions_angstrom": {"Al": [[3.52, 10.24, 8.53], [7.53, 5.89, 5.36], [2.64, 2.57, 8.12], [6.71, 5.19, 2.77], [7.99, 8.73, 6.22], [5.64, 9.73, 6.95], [2.62, 3.53, 0.4]], "Hf": [[4.45, 3.08, 2.8], [9.56, 0.19, 4.1], [4.0, 8.34, 0.79], [7.7, 8.82, 2.48], [2.21, 5.78, 3.11], [7.77, 3.1, 4.52], [0.3, 3.0, 2.81], [5.77, 7.03, 8.43], [9.43, 5.43, 1.45], [0.08, 9.9, 7.47], [4.82, 7.65, 3.9], [8.82, 1.88, 7.19], [2.17, 2.1, 5.23], [5.74, 4.92, 10.72], [5.59, 1.85, 9.0]], "La": [[9.23, 6.6, 8.51], [2.19, 5.93, 9.67], [2.46, 7.45, 6.52], [10.58, 2.23, 10.08], [10.25, 7.33, 4.38], [7.34, 1.5, 1.35], [0.17, 8.67, 0.77]], "O": [[3.97, 9.91, 10.27], [5.69, 9.47, 5.19], [6.63, 6.7, 3.89], [2.36, 3.8, 6.62], [7.35, 8.02, 9.26], [6.72, 5.39, 9.01], [9.53, 0.54, 8.64], [3.77, 2.31, 1.09], [10.31, 6.16, 10.63], [3.27, 1.22, 9.27], [1.22, 5.91, 5.1], [2.24, 7.83, 0.07], [9.56, 3.38, 1.16], [6.21, 2.97, 10.61], [0.12, 5.05, 2.83], [0.9, 0.09, 10.67], [4.57, 8.68, 7.85], [8.43, 9.67, 0.74], [6.7, 0.41, 10.01], [0.85, 9.2, 5.54], [6.59, 3.31, 2.86], [9.75, 0.38, 6.08], [5.02, 4.9, 2.07], [4.38, 2.67, 4.92], [4.8, 0.39, 7.45], [2.82, 9.88, 1.92], [4.17, 5.99, 7.55], [6.99, 7.23, 6.56], [2.11, 5.04, 1.17], [1.98, 9.45, 8.02], [3.22, 0.4, 4.65], [10.12, 3.26, 8.05], [1.72, 1.39, 7.06], [0.88, 1.01, 3.84], [1.78, 3.36, 9.52], [3.92, 4.4, 10.24], [7.79, 10.74, 3.02], [10.05, 8.86, 9.24], [6.44, 4.49, 5.62], [8.28, 5.01, 3.74], [1.29, 7.62, 2.97], [7.39, 5.48, 1.16], [10.56, 9.69, 2.96], [0.72, 6.02, 7.78], [3.94, 5.89, 4.73], [5.72, 8.67, 2.2], [1.34, 2.34, 1.17], [5.31, 1.14, 2.81], [9.58, 8.4, 6.86], [3.69, 7.1, 2.39], [3.27, 8.56, 4.71], [9.22, 2.08, 3.37], [0.52, 3.23, 4.86], [8.41, 8.94, 4.52], [9.1, 3.35, 5.88], [4.4, 3.09, 7.83], [7.14, 2.34, 8.01], [4.89, 6.96, 10.31], [2.51, 3.55, 3.37], [9.13, 7.37, 2.19], [7.33, 9.9, 7.35], [7.1, 1.44, 5.38], [9.21, 5.84, 6.1]], "Zr": [[0.12, 4.5, 6.37], [4.45, 4.41, 6.28], [1.85, 9.76, 3.81], [8.14, 9.81, 9.48], [5.27, 0.68, 4.69], [2.68, 0.57, 0.5]]}}, "density": {"method": "The volume that VASP's r²SCAN+rVV10 gave after the learned potential's quench.", "known_error": "It was 4% from the measured density (root mean square) in 45 oxide glasses and dense films.", "g_per_cm3": 7.18}, "thermal_conductivity": {"method": "Calculated by the harmonic theory of Allen and Feldman, in r²SCAN+rVV10 without spin, by our plane-wave PAW DFT code. That relaxed the cell's atoms again at its volume, to 0.003 eV/Å, and found its force constants by perturbation theory, at 500 eV and Γ. They were interpolated to 4×4×4 wavevectors, with the long-ranged forces of the Born charges. A mode's diffusivity sums its couplings to the others by the heat flux, and we gave that sum's delta function a Gaussian's standard deviation of 1.1 meV, which is four spacings of the lower half of the modes. The modes have Bose–Einstein statistics, and the structure is frozen at every temperature. Anharmonicity, the long free paths of sound waves, any electrons' heat and a film's interfaces are left out.", "known_error": "It usually reads low, and it failed its check on films. For about 55 bulk oxide glasses at room temperature, it gave a median 0.8 of the measured value, and 0.65 to 1.1 for eight in ten. About a quarter of those were measured as diffusivities, which we multiplied by our own heat capacities. For 19 oxide and nitride films the median was 0.8 too, but that range was 0.5 to 1.6, and it predicted the changes between one laboratory's films no better than assuming none. In–Zn and In–Ga–Zn oxides read 0.45 to 0.75, and no oxide of Hf or Zr could be checked. Other temperatures are nearly unchecked, and the cold values can be much lower still, as Si₃N₄'s was at 100 K.", "at_300_k_w_per_m_k": 0.841, "along_x_y_and_z_at_300_k_w_per_m_k": [0.845, 0.823, 0.857], "by_temperature_w_per_m_k": {"100 K": 0.393, "150 K": 0.56, "200 K": 0.686, "250 K": 0.777, "300 K": 0.841, "400 K": 0.922, "500 K": 0.966, "600 K": 0.993}}, "dielectric_response": {"method": "Perturbation theory in r²SCAN+rVV10 by our DFT code, on a shifted 2×2×2 mesh, with the ions' part from the harmonic modes at Γ. One soft mode can dominate that part in a cell.", "known_error": "These weren't themselves checked against measurements. In 356 oxide cells both constants were a median 2% above those of a method in VASP, whose static constant erred by about 25% against measured oxides. That one was 1.6 to 1.8 times too high for five of nine films with much La or Zr, and only 0.4 to 0.6 of the four highest measured constants, those of Nb₂O₅, SrTa₂O₆, LaLuO₃ and a bismuth borate.", "electronic_dielectric_constant": 4.21, "static_dielectric_constant": 20.4, "mean_born_charges_e": {"Al": 2.92, "Hf": 4.94, "La": 4.18, "O": -2.45, "Zr": 5.15}}, "run_times": ["r²SCAN+rVV10 relaxation, perturbation theory with a field and Allen–Feldman sums in our DFT code (98 atoms): 662 s on 16 vCPUs (AMD EPYC)."]}